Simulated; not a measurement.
{"formula": "ThFe4Al8", "space_group": "I4/mmm", "property": "magnetic ground state among collinear orders", "method": {"name": "r²SCAN", "program": "dft", "known_error": "On metals of V to Ni other than oxides and halides in our tests, it told rightly whether a magnet has a net moment or is an antiferromagnet in 82 of 96, made strong magnets' net moments 14% too large on average, and gave moments to 13 of 22 that have no magnetic order. Its competing phases and elements may have used one too. Put on one zero, their energies agreed within 0.13 meV per atom in nine of ten, but about one magnetic run in fifty ended in another state."}, "notes": ["The moments are spins alone, and a site's is that within a sphere whose radius is about 0.4 of its atom's shortest bond.", "The values with spin–orbit coupling rest on a further run, with no atom moved and the spins started along c. All the others leave it out.", "r²SCAN can give a metal moments that are too large, or that the real one lacks, and can choose the wrong order."], "caution": "Some of these results are doubtful; see the notes after them.", "values": {"magnetic_order": "antiferromagnetic", "kind_of_order_is_decided_in_this_method": true, "net_moment_μB_per_formula_unit": 0.0, "site_moments_μB": {"Fe": [2.13, -2.13]}, "with_spin_orbit": {"sizes_of_spin_moments_μB": {"Fe": 2.13}}, "without_it_on_the_same_k_points": {"sizes_of_spin_moments_μB": {"Fe": 2.13}}, "list_of_orders": [{"order": "the ground state's order (spins opposed in none of the Fe–Fe pairs at 2.50 Å and all at 4.41 Å)", "energy_meV_per_magnetic_atom": -19.4}, {"order": "spins opposed in none of the Fe–Fe pairs at 2.50 Å and half at 4.41 Å", "energy_meV_per_magnetic_atom": -16.6}, {"order": "parallel spins", "energy_meV_per_magnetic_atom": 0}, {"order": "spins opposed in half of the Fe–Fe pairs at 2.50 Å and half at 4.41 Å", "energy_meV_per_magnetic_atom": 96}, {"order": "spins opposed in all of the Fe–Fe pairs at 2.50 Å and all at 4.41 Å", "energy_meV_per_magnetic_atom": 209}]}, "structure": {"cell": {"a": 8.841, "c": 5.008}, "sites": [["Th", "2a", 0, 0, 0], ["Fe", "8f", 0.25, 0.25, 0.25], ["Al", "8i", 0.3477, 0, 0], ["Al", "8j", 0.275, 0.5, 0]], "relaxed_in": "r²SCAN", "starting_structure": "a calculated one from the Materials Project"}, "measured": ["The measured magnetic order is antiferromagnetic, in a double spiral, at 1.5 K, by neutron diffraction, on a powder (Rećko et al., physica status solidi (a), 2003).", "A real order can be non-collinear, or repeat over a longer distance than any of the few arrangements that are calculated."], "ground_state": {"method": "r²SCAN", "program": "dft", "energy_above_hull_meV_per_atom": 0}, "notes_on_the_results": {"notes": ["By their coarse meshes of k-points, the list's energies can be several meV off.", "Spins are parallel out to 2.50 Å, and opposed in all of the Fe–Fe pairs at 4.42 Å and in none at 5.01 Å. The spins form alternating (110) layers, 3.1 Å apart.", "This is the lowest state found from 16 collinear starts. The list's distances and energies, per Fe, are from rougher runs with fewer k-points, on the structure relaxed from parallel spins. With the two compared states relaxed and with the full k-points, this state lies 20 meV per Fe below parallel spins. The list leaves out further states, from +113 up."]}}